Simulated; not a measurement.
{"formula": "C5H6AgN3O2", "space_group": "Fdd2", "property": "electric field gradients and quadrupole couplings", "method": {"name": "r²SCAN+rVV10", "program": "dft", "known_error": "In our tests on 74 crystals, 83 quadrupole couplings of various elements lay typically 10% from the measured ones, and within 25% four times in five, though small ones can be far off."}, "notes": ["The gradients are for atoms at rest. Vzz is the tensor's principal value of largest size. A coupling is the size of eQVzz/h, for the isotope's tabulated quadrupole moment Q (Stone, IAEA, INDC(NDS)-0833, 2021). A site's number counts its element's sites in the structure's order.", "Our tests had no ²H, and no ¹⁴N in a molecule. Where water or a CH₃, NH₃ or NH₄ group turns, a measured coupling is an average, and can be far smaller.", "The remaining notes are on the crystal's structure and ground state.", "r²SCAN+rVV10 puts Cu's and Ag's filled d levels too high, so such a compound's gap is typically 0.6 to 1.1 eV too narrow, and can close."], "caution": "Some of these results are doubtful; see the notes after them.", "structure": {"cell": {"a": 28.34, "b": 29.376, "c": 3.558}, "sites": [["Ag", "16b", 0.0045, 0.1263, -0.0015], ["C", "16b", 0.0633, 0.2353, 0.1324], ["C", "16b", 0.0665, 0.3131, 0.9343], ["C", "16b", 0.0926, 0.3548, 0.8315], ["C", "16b", 0.1122, 0.0149, 0.6066], ["C", "16b", 0.1113, 0.1132, 0.7018], ["O", "16b", 0.0227, 0.3151, 0.9764], ["O", "16b", 0.0875, 0.4251, 0.5844], ["N", "16b", 0.0679, 0.388, 0.6582], ["N", "16b", 0.0736, 0.1197, 0.8148], ["N", "16b", 0.0901, 0.274, 0.9911], ["H", "16b", 0.0375, 0.2468, 0.3375], ["H", "16b", 0.0441, 0.2183, 0.9051], ["H", "16b", 0.0877, 0.211, 0.2582], ["H", "16b", 0.0865, 0.0151, 0.8348], ["H", "16b", 0.1021, 0.0398, 0.3959], ["H", "16b", 0.1116, 0.4811, -0.0203]], "relaxed_in": "r²SCAN+rVV10", "starting_structure": "a measured one from the Crystallography Open Database"}, "values": {"sites": {"Ag": {"Vzz_1e21_V_per_m2": -18.8, "asymmetry": 0.18}, "C1": {"Vzz_1e21_V_per_m2": 3.55, "asymmetry": 0.15}, "C2": {"Vzz_1e21_V_per_m2": 2.55, "asymmetry": 0.25}, "C3": {"Vzz_1e21_V_per_m2": 2.1, "asymmetry": 0.83}, "C4": {"Vzz_1e21_V_per_m2": 3.49, "asymmetry": 0.15}, "C5": {"Vzz_1e21_V_per_m2": -3.56, "asymmetry": 0.11}, "O1": {"Vzz_1e21_V_per_m2": -13.3, "asymmetry": 0.55, "isotope": "17O", "quadrupole_coupling_size_MHz": 8.24, "highest_NQR_line_MHz": 2.35}, "O2": {"Vzz_1e21_V_per_m2": -23.6, "asymmetry": 0.57, "isotope": "17O", "quadrupole_coupling_size_MHz": 14.6, "highest_NQR_line_MHz": 4.14}, "N1": {"Vzz_1e21_V_per_m2": -8.88, "asymmetry": 0.26, "Vzz_axis": "at 69° to its shortest bond (to O)", "isotope": "14N", "quadrupole_coupling_size_MHz": 4.39, "highest_NQR_line_MHz": 3.57}, "N2": {"Vzz_1e21_V_per_m2": -4.51, "asymmetry": 0.62, "Vzz_axis": "towards a neighbouring C", "isotope": "14N", "quadrupole_coupling_size_MHz": 2.23, "highest_NQR_line_MHz": 2.02}, "N3": {"Vzz_1e21_V_per_m2": -8.09, "asymmetry": 0.06, "Vzz_axis": "at 85° to its shortest bond (to C)", "isotope": "14N", "quadrupole_coupling_size_MHz": 4.0, "highest_NQR_line_MHz": 3.06}, "H1": {"Vzz_1e21_V_per_m2": 2.79, "asymmetry": 0.06, "isotope": "2H", "quadrupole_coupling_size_MHz": 0.193, "highest_NQR_line_MHz": 0.148}, "H2": {"Vzz_1e21_V_per_m2": 2.68, "asymmetry": 0.08, "isotope": "2H", "quadrupole_coupling_size_MHz": 0.185, "highest_NQR_line_MHz": 0.142}, "H3": {"Vzz_1e21_V_per_m2": 2.68, "asymmetry": 0.08, "isotope": "2H", "quadrupole_coupling_size_MHz": 0.185, "highest_NQR_line_MHz": 0.142}, "H4": {"Vzz_1e21_V_per_m2": 2.75, "asymmetry": 0.08, "isotope": "2H", "quadrupole_coupling_size_MHz": 0.19, "highest_NQR_line_MHz": 0.147}, "H5": {"Vzz_1e21_V_per_m2": 2.8, "asymmetry": 0.08, "isotope": "2H", "quadrupole_coupling_size_MHz": 0.194, "highest_NQR_line_MHz": 0.149}, "H6": {"Vzz_1e21_V_per_m2": 2.64, "asymmetry": 0.08, "isotope": "2H", "quadrupole_coupling_size_MHz": 0.182, "highest_NQR_line_MHz": 0.141}}}, "ground_state": {"method": "r²SCAN+rVV10", "program": "dft", "energy_above_hull_meV_per_atom": 398, "magnetic_order": "none"}, "notes_on_the_results": {"notes": ["By Löwdin's projections, N1's p orbital along the axis of Vzz holds 1.48 electrons, and the two across it 1.04 each on average; N2's p orbital along the axis of Vzz holds 1.46 electrons, and the two across it 1.20 each on average; N3's p orbital along the axis of Vzz holds 1.56 electrons, and the two across it 1.18 each on average. These counts move charge from anions to cations, so they compare only between sites with like neighbours, and to about 0.03 electron. In our tests such counts followed large changes of a gradient, but not always those of about 10%.", "Where the asymmetry is near 1, Vzz's sign and axis say little.", "The remaining notes are on the crystal's structure and ground state.", "Its volume ends 5% smaller than in the measured structure from which it began. The calculation leaves out thermal and zero-point expansion."]}, "run_times": {"this_property": ["r²SCAN+rVV10 single point with electric field gradients (68 atoms, 96 k-points): 74 s on 16 vCPUs (AMD EPYC).", "r²SCAN+rVV10 single point (68 atoms, 96 k-points): 1.7 min on 16 vCPUs (AMD EPYC).", "Together these used 46 vCPU-minutes."]}}